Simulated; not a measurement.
{"formula": "SnGeSiO6", "space_group": "P312", "property": "piezoelectric response", "method": {"name": "r²SCAN, from the Berry phases and stresses of strained cells, the Born charges and the vibrations at Γ, at 0 K", "program": "dft", "known_error": "In our tests of r²SCAN on three crystals like wurtzite, d₃₃ was 2 to 20% from the measured one, and a soft crystal's coefficients, or those whose electrons' and atoms' parts largely cancel, can be much further off."}, "notes": ["The coefficients are the independent ones of one domain, in Voigt's notation, with x along a and y in the plane of a and b. e is for a held strain, and d for a free crystal. Both change sign in the inverted crystal.", "The values leave out spin–orbit coupling.", "The remaining notes are on the crystal's structure and ground state.", "The gap in r²SCAN is typically 20 to 30% too narrow, by our tests."], "values": {"largest_longitudinal_e_C_per_m2": 0.13, "largest_longitudinal_d_pC_per_N": 0.5, "largest_shear_d_pC_per_N": 1.1, "size_of_hydrostatic_d_pC_per_N": 0.0, "largest_longitudinal_g_mV_m_per_N": 4.8, "largest_thickness_coupling_k2_percent": 0.0, "largest_shear_thickness_coupling_k2_percent": 0.1, "largest_clamped_film_e31f_C_per_m2": 0.22, "largest_harvesting_figure_GPa": 0.49, "e_C_per_m2": {"e14": 0.09, "e22": 0.13}, "d_pC_per_N": {"d14": 0.7, "d22": 0.5}, "elastic_constants_GPa": {"C11": 474, "C12": 172, "C13": 147, "C33": 370, "C44": 149, "C15": -24.0}}, "structure": {"cell": {"a": 4.762, "c": 4.398}, "sites": [["Sn", "1a", 0, 0, 0], ["Ge", "1d", "1/3", "2/3", 0.5], ["Si", "1f", "2/3", "1/3", 0.5], ["O", "6l", 0.3647, 0.0139, 0.7259]], "relaxed_in": "r²SCAN", "starting_structure": "a calculated one from the Alexandria database"}, "ground_state": {"method": "r²SCAN", "program": "dft", "energy_above_hull_meV_per_atom": 63, "magnetic_order": "none"}, "notes_on_the_results": {"notes": ["The longitudinal e is largest in size along the lattice's [1 −1 0], at +0.13 C/m². Of that, −0.01 comes from the electrons with the atoms held, and +0.14 from the atoms' shifts, to which the vibration at 402 cm⁻¹ (79% O and 21% Ge, by kinetic energy) gives +0.25.", "A plate's most nearly longitudinal thickness vibration has a coupling k² of under 0.1%, however the plate is cut. A shear thickness vibration's k² is up to 0.1%, with the normal along (x, y, z) = (−0.94, 0.00, 0.35). Its motion is along (x, y, z) = (0.00, 1.00, 0.00), with an e of 0.14 C/m² in size and a stiffness at zero field of 135 GPa. The static permittivity along that normal is 11.3.", "In a film that its substrate holds in the plane, the transverse coefficient e₃₁,f, which is the charge on its faces for a stretch in the plane, is up to 0.22 C/m² in size, with the film's normal along the lattice's [1 −1 0]. With that normal, e₃₁,f is −0.22 C/m² for a stretch along (x, y, z) = (0.44, 0.77, −0.46), against +0.01 for one across that. Of the −0.22, −0.05 comes from the electrons with the atoms held, and −0.17 from the atoms' shifts, to which the vibration at 536 cm⁻¹ (99% O, by kinetic energy) gives −0.29. The harvesting figure e₃₁,f²/ε is up to 0.49 GPa, with the normal along the lattice's [1 −1 0], where the film's relative permittivity is 11.2.", "In size, the largest longitudinal d is 0.5 pC/N, along the lattice's [1 −1 0]. The largest voltage coefficient g of a plate with electrodes on its faces, which is d over the free crystal's permittivity, both along its normal, is 4.8 mV m/N, along the lattice's [1 −1 0]. The largest shear coefficient of any cut is 1.1 pC/N in size, with the field along (x, y, z) = (−0.95, 0.00, 0.33), and the shear in a plane that contains the field. The crystal isn't polar, so an equal pressure on all sides gives no polarisation."]}, "run_times": {"this_property": ["r²SCAN DFPT Γ-point phonons, permittivity and Born charges with their ground state (9 atoms, 150 k-points, further k-points of its own for the field's response): 43 s on 16 vCPUs (Intel Xeon).", "r²SCAN single point with Berry-phase polarisation, 5 runs (9 atoms, 6×6×6 k-mesh): 9 to 18 s each on 4 vCPUs (Intel Xeon), summing to 70 s.", "Together these used 16 vCPU-minutes."]}}